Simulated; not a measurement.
{"what": "The passage of one Rh atom through monolayer 1H-MoS₂ with Re in place of one Mo.", "series": ["Metals through monolayer 1H-MoS₂ with Re in place of one Mo (the metal changes)", "Rh through openings in monolayer 1H-MoS₂ (the opening changes)"], "method": "Plane-wave PAW DFT in our DFT code, with a smooth cutoff about 450 eV, Gaussian smearing of 0.01 eV, a dipole correction and a search for lower electronic states at each minimum and top. Structures, and every value that names no other method, are from r²SCAN+rVV10 on Γ alone, at its own lattice constant. The values of HSE06+rVV10, rev-vdW-DF2, RPBE are single points at those structures, and not their own minima or saddles. HSE06's rVV10 has our DFT code's own fitted damping. RPBE has no dispersion. Each value under energies includes the change that r²SCAN+rVV10 gave on a Γ-centred 3×3 k-mesh. The periodic cell is neutral, with one guest, and the sheet free-standing, with no substrate, metal film or field. Energies are static, with no zero-point or thermal terms, and with collinear spin and no spin–orbit coupling.", "search": "The learned potential PET-MAD-S 1.6 proposed the structures: it dropped the atom on up to ten spots of each face (or of one, where they're alike) and put it at 16 random places in the sheet, all within 2.4 Å of the defect's middle, and relaxed 11 ways through, of which 2 had their minima relaxed in DFT. The minima and tops given here were then relaxed in r²SCAN+rVV10, with every atom free and the cell fixed, the tops by a climbing elastic band. The atom was also dropped into the widest channel in r²SCAN+rVV10 itself. The path is the lowest over all those hops, which may be joined through copies by symmetry. Hops that looked far lower than the highest weren't climbed. No path was tried on which the atom stays behind in place of one of the sheet's, so a lower route may exist. The landings and the path were chosen on the coarser k-mesh. In choosing the deepest minimum, one more within 0.15 eV of the lowest was also compared on the finer one.", "lab_check": "The barriers are unchecked, as we found no measured one for a metal's passage through a known opening. Against related measurements, mostly on supported sheets or bulk crystals, r²SCAN+rVV10 missed two of our marks. Taking a top under the free atom's energy plus 0.3 eV as passable, it gave 4 of 5 reported outcomes (3 of them inferred with DFT's help), but not the only one that was blocked, Au at bilayer silica. For K on graphene it gave a binding 46% (0.46 eV) stronger, and a height just over 7% lower, than those on graphite, against marks of 25% and 7%. It met our marks on 6 bond lengths in graphene's holes (1.2% off on average; 4 are EXAFS fits of N-doped carbon powders) and on adatoms' sites and magnetism (5 of 6 right, but not Co's site).", "known_errors": "The search can miss a lower path or minimum. A second one, with other random starts and twice the effort, moved 5 of 58 random cases' barriers by over 0.1 eV: one down by 0.4 eV (53%), and four up by 8 to 14%. Another learned potential led DFT to a barrier over 0.1 eV lower in 2 of 27 (by 4 to 5%), and to such a deeper minimum in 1 of 28 (by 7% of its binding). Cells about twice as large moved 10 barriers by 0.05 eV on average (1.5% of their mean, but 45% of the smallest), and their binding energies by up to 7%, though the cases that depend most on the k-mesh weren't among them. In 4 cases VASP, on the same structures, differed by up to 0.02 eV in the barrier (at most 8%) and up to 0.13 eV in the binding energy (29% of that one).", "definitions": "A minimum counts if the guest has pulled none of the sheet's atoms from its place and lies within 3.2 Å of the defect's axis, or else only where no other was found. A landing is the lowest such one that an atom dropped from that side relaxed into, which can lie within the sheet, or at which the proposed paths stopped at over 2.1 Å from the middle on that side, if the way from there has the same top. A barrier is the path's top over that landing, so it leaves out the energy to get away again afterwards. The binding energy is the free atom's and the empty sheet's, less that of the deepest minimum that counts, which needn't lie on the path. A height is over the sheet's middle plane, as that lies about the atom. The solid metal is fcc Rh.", "empty_sheet": {"cell": "Mo26S54Re1", "unstrained_lattice_constant_A": 3.172, "faces_are_alike": true, "widest_straight_channel_radius_to_the_nuclei_A": 1.83, "cell_moment_muB": {"r²SCAN+rVV10": 1.0, "HSE06+rVV10": 1.0, "rev-vdW-DF2": 1.0, "RPBE": 1.0}, "about_the_moments": "On the finer k-mesh r²SCAN+rVV10 gives the cell 0.78 μB, so these moments, and the splitting of any levels, come partly from the coarser one.", "highest_filled_and_lowest_empty_level_from_the_upper_vacuum_eV": {"r²SCAN+rVV10": [-4.59, -4.41], "HSE06+rVV10": [-4.72, -4.29]}, "about": "This is the lowest form that was found from starts near the plain cut. One whose atoms have hopped to other sites could be lower.", "largest_move_as_the_opening_relaxed_A": 0.03}, "free_atom_moment_muB": {"r²SCAN+rVV10": 3.0, "HSE06+rVV10": 3.0, "rev-vdW-DF2": 3.0, "RPBE": 3.0}, "energies": {"barrier_from_above_eV": {"r²SCAN+rVV10": 4.22, "HSE06+rVV10": 3.88, "rev-vdW-DF2": 4.16, "RPBE": 4.52}, "binding_energy_eV": {"r²SCAN+rVV10": 4.06, "HSE06+rVV10": 3.55, "rev-vdW-DF2": 4.5, "RPBE": 3.54}, "top_over_the_free_atom_eV": {"r²SCAN+rVV10": 0.16, "HSE06+rVV10": 0.33, "rev-vdW-DF2": -0.33, "RPBE": 0.99}, "deepest_minimum_over_the_solid_metal_eV": {"r²SCAN+rVV10": 1.73}, "top_over_the_solid_metal_eV": {"r²SCAN+rVV10": 5.95}, "deepest_minimum_over_an_adatom_on_the_perfect_sheet_eV": {"r²SCAN+rVV10": -1.07, "HSE06+rVV10": -0.91, "rev-vdW-DF2": -1.21, "RPBE": -1.18}, "top_over_an_adatom_on_the_perfect_sheet_eV": {"r²SCAN+rVV10": 3.15, "HSE06+rVV10": 2.97, "rev-vdW-DF2": 2.95, "RPBE": 3.34}}, "agreement": {"barrier_from_above": "The 4 functionals span 0.64 eV (15% of r²SCAN+rVV10's value), and agree on the sign.", "binding_energy": "The 4 functionals span 0.96 eV (24% of r²SCAN+rVV10's value), and agree on the sign.", "top_over_the_free_atom": "The 4 functionals span 1.32 eV (825% of r²SCAN+rVV10's value), and differ in sign."}, "rates": {"about": "log₁₀ of the passages a second of an atom at the upper landing, by Arrhenius's law with an assumed, and not calculated, attempt frequency of 10¹³ per second. It leaves out getting away on the far side, and the atom's leaving by easier ways.", "at_100_C": {"r²SCAN+rVV10": -44.0, "HSE06+rVV10": -39.4, "rev-vdW-DF2": -43.2, "RPBE": -48.0, "spread_in_decades": 8.6}, "at_400_C": {"r²SCAN+rVV10": -18.6, "HSE06+rVV10": -16.0, "rev-vdW-DF2": -18.1, "RPBE": -20.8, "spread_in_decades": 4.8}}, "landing_from_above": {"height_A": 2.63, "nearest_neighbours_A": {"S": [2.2, 2.2, 2.2], "Re": [2.66]}, "guest_hirshfeld_moment_muB": 0.0, "guest_bader_charge_e": 0.2, "largest_move_of_a_sheet_atom_A": 0.18, "cell_moment_muB": {"r²SCAN+rVV10": 0.0, "HSE06+rVV10": 0.0, "rev-vdW-DF2": 0.0, "RPBE": 0.0}, "highest_filled_and_lowest_empty_level_from_the_upper_vacuum_eV": {"r²SCAN+rVV10": [-5.61, -4.3], "HSE06+rVV10": [-5.9, -4.19]}}, "top_of_the_path": {"height_A": 0.85, "nearest_neighbours_A": {"S": [2.26, 2.28, 2.35, 2.46], "Re": [2.43], "Mo": [2.56, 2.63]}, "guest_hirshfeld_moment_muB": 0.2, "guest_bader_charge_e": 0.15, "sheet_bonds_opened": ["Mo–Re from 3.18 to 4.39 Å", "Mo–Re from 3.18 to 4.54 Å", "Re–S from 2.38 to 4.16 Å", "Re–S from 2.38 to 2.92 Å"], "largest_move_of_a_sheet_atom_A": 1.19, "cell_moment_muB": {"r²SCAN+rVV10": 0.0, "HSE06+rVV10": 0.0, "rev-vdW-DF2": 0.0, "RPBE": 0.0}, "highest_filled_and_lowest_empty_level_from_the_upper_vacuum_eV": {"r²SCAN+rVV10": [-5.48, -5.24], "HSE06+rVV10": [-5.83, -5.1]}, "energy_of_bending_the_sheet_alone_eV": 6.53}, "path": {"about": "From above to below, in r²SCAN+rVV10, without the finer mesh. Energies count from the landing from above, and the images' include the smearing's entropy.", "steps": [{"minimum_eV": 0.0, "height_A": 2.63, "nearest_neighbours_A": {"S": [2.2, 2.2, 2.2], "Re": [2.66]}}, {"hop": "climbed", "top_eV": 4.16, "images_height_A": [2.63, 2.67, 2.36, 1.97, 1.57, 1.33, 0.85, 0.38, 0.0], "images_eV": [0.0, 1.17, 0.74, 1.14, 1.83, 2.38, 4.19, 3.96, 3.67], "images_cell_moment_muB": [0, 0, 0, 0, 0, 0, 0, 0, 0], "its_dips_relaxed": [{"minimum_eV": 0.73, "height_A": 2.34, "nearest_neighbours_A": {"S": [2.16, 2.17, 2.19], "Mo": [2.95, 2.95], "Re": [2.96]}}]}, {"minimum_eV": 3.67, "height_A": 0.0, "nearest_neighbours_A": {"S": [2.26, 2.26, 2.41, 2.41], "Re": [2.3], "Mo": [2.58, 2.63]}}, {"hop": "a copy of another by symmetry", "top_eV": 4.16, "images_height_A": [-0.0, -0.38, -0.85, -1.33, -1.57, -1.97, -2.36, -2.67, -2.63], "images_eV": [3.67, 3.96, 4.19, 2.38, 1.83, 1.14, 0.74, 1.17, 0.0], "images_cell_moment_muB": [0, 0, 0, 0, 0, 0, 0, 0, 0], "its_dips_relaxed": [{"minimum_eV": 0.73, "height_A": -2.34, "nearest_neighbours_A": {"S": [2.16, 2.17, 2.19], "Mo": [2.95, 2.95], "Re": [2.96]}}]}, {"minimum_eV": 0.0, "height_A": -2.63, "nearest_neighbours_A": {"S": [2.2, 2.2, 2.2], "Re": [2.66]}}], "crosses_this_far_from_the_axis_A": 1.0, "higher_paths_tops_eV": [4.6]}, "structures": {"about": "Cartesian positions in Å, from r²SCAN+rVV10, of the guest and of 24 of the sheet's atoms about its way.", "cell": [[14.276, 8.242, 0.0], [-14.276, 8.242, 0.0], [0.0, 0.0, 17.0]], "empty": ["Mo 3.18 0.01 0.00", "S -3.18 1.84 1.56", "S -3.18 1.84 -1.56", "Re 0.00 0.00 0.00", "S 1.57 -0.91 1.54", "S 1.57 -0.91 -1.54", "Mo -1.60 2.75 0.00", "S 0.00 1.81 1.54", "S 0.00 1.81 -1.54", "S -1.59 4.58 1.56", "S -1.59 4.58 -1.56", "Mo 1.60 2.75 0.00", "S 3.18 1.84 1.56", "S 3.18 1.84 -1.56", "Mo -1.58 -2.76 0.00", "S 0.00 -3.67 1.56", "S 0.00 -3.67 -1.56", "Mo 1.58 -2.76 0.00", "S -3.17 -3.66 1.56", "S -4.76 -0.91 1.56", "S -4.76 -0.91 -1.56", "Mo -3.18 0.01 0.00", "S -1.57 -0.91 1.54", "S -1.57 -0.91 -1.54"], "landing_from_above": ["Rh 0.00 0.00 2.69", "Mo 3.18 0.01 0.01", "S -3.18 1.84 1.57", "S -3.17 1.83 -1.55", "Re 0.00 0.00 0.03", "S 1.68 -0.97 1.66", "S 1.55 -0.89 -1.50", "Mo -1.60 2.75 0.01", "S 0.00 1.94 1.66", "S 0.00 1.79 -1.50", "S -1.59 4.59 1.56", "S -1.58 4.57 -1.56", "Mo 1.60 2.75 0.01", "S 3.18 1.84 1.57", "S 3.17 1.83 -1.55", "Mo -1.59 -2.76 0.01", "S 0.00 -3.68 1.57", "S 0.00 -3.66 -1.55", "Mo 1.59 -2.76 0.01", "S -3.18 -3.68 1.56", "S -4.77 -0.92 1.56", "S -4.75 -0.91 -1.56", "Mo -3.18 0.01 0.01", "S -1.68 -0.97 1.66", "S -1.55 -0.89 -1.50"], "top_of_the_path": ["Rh -1.12 0.56 1.03", "Mo 3.42 -0.23 -0.04", "S -3.14 1.78 1.72", "S -3.14 1.73 -1.37", "Re 1.02 0.61 -0.11", "S 1.69 -0.99 1.50", "S 1.71 -1.01 -1.61", "Mo -1.58 2.97 0.08", "S 0.14 2.31 1.71", "S -0.04 2.09 -1.60", "S -1.58 4.77 1.58", "S -1.63 4.66 -1.60", "Mo 1.57 3.08 -0.09", "S 3.07 1.76 1.39", "S 3.08 1.73 -1.58", "Mo -1.64 -2.87 0.20", "S 0.04 -3.74 1.62", "S -0.07 -3.61 -1.50", "Mo 1.61 -2.85 0.01", "S -3.31 -3.80 1.63", "S -5.02 -1.05 1.69", "S -4.81 -0.98 -1.52", "Mo -3.44 -0.19 0.22", "S -2.02 -1.29 2.01", "S -1.44 -0.77 -0.88"]}, "run_times": ["relaxation with r²SCAN+rVV10 in our DFT code (3 atoms): 6 s on 8 vCPUs (AMD EPYC).", "starting structures, relaxed by the learned potential PET-MAD-S 1.6 (81 atoms): 41 s on 4 vCPUs (AMD EPYC).", "r²SCAN+rVV10 relaxations in our DFT code, with searches for lower electronic states, 15 runs (81 to 82 atoms): 72 to 1,118 s each on 16 vCPUs (AMD EPYC, Intel Xeon).", "a search for resting places and paths, by the learned potential PET-MAD-S 1.6 (82 atoms): 2,105 s on 8 vCPUs (AMD EPYC).", "r²SCAN+rVV10 climbing elastic band in our DFT code, with a search for lower electronic states at its top, 4 runs (82 atoms): 538 to 2,334 s each on 16 vCPUs (AMD EPYC, Intel Xeon).", "single points in our DFT code, with searches for lower electronic states, by r²SCAN+rVV10, rev-vdW-DF2, RPBE, 5 runs (1 to 82 atoms): 60 to 813 s each on 16 vCPUs (AMD EPYC, Intel Xeon 6975P-C).", "HSE06+rVV10 single point in our DFT code, started from r²SCAN+rVV10's, with searches for lower electronic states, 4 runs (1 to 82 atoms): 14 to 45 s each on one H200.", "single points in our DFT code, with searches for lower electronic states, by r²SCAN+rVV10 (81 atoms): 244 s on 16 vCPUs (AMD EPYC).", "r²SCAN+rVV10 relaxation of the solid metal in our DFT code (1 atoms): 10 s on 8 vCPUs (AMD EPYC)."]}